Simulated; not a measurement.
{"material": "amorphous Ti₀.₆Ta₀.₄O₂.₂ on Si", "family": "amorphous insulators on silicon, germanium and other cubic channels", "design": {"channel": "Si", "host": "Ti", "guest": "Ta", "share": 0.4, "nitrogen": 0}, "what": "one cell of amorphous Ti₀.₆Ta₀.₄O₂.₂", "formula": "Ta12Ti18O66", "method": "Quenched from the melt with the learned potential PET-MAD, which also gave the vibrations, and relaxed with its cell in r²SCAN (our DFT code). The gap with vibrations is from one snapshot, so its difference from the gap at rest is noisy. A gap is at Γ. It passes over one filled level for every 20 anions, and up to as many empty ones that are spread over fewer than ten atoms. The optical permittivity is from r²SCAN in VASP.", "check_against_measurements": {"summary": "This method failed its check, against internal photoemission from one group on 12 channels and photoemission from seven groups on silicon. Between channels, a change in the insulator's conduction edge over the channel's valence edge was 0.68 eV off (root mean square), where 0.5 was allowed and predicting no change gives 0.70. A change of insulator was 0.69 eV off for electrons, against 0.64, and 0.87 for holes, against 0.92. Without silica, both were about twice as far off as predicting no change. Against internal photoemission, the conduction edges of insulators other than silica lay 0.5 eV too low on silicon, on average, and 0.5 eV too high on germanium. Barriers for holes were 0.7 eV too high on average, and Al₂O₃'s and HfO₂'s on silicon 0.9 to 2.3 eV too high. Nine of the alloy channels weren't compared, SiGe among them. The channel's gap, which the barrier for electrons subtracts, is unchecked, as are the density, the permittivity and the bonds.", "properties": {}}, "caveats": ["By our own rule, a cell is partly crystallised if its cations' strongest Bragg peak is over half a perfect crystal's. Glassy ones have 0.15 to 0.4 of it, and some lie between.", "The hybrid's gaps of these glasses can miss those of real films by about 2 eV either way. Silica's is 9.9 eV against a measured 8.9 (Afanas'ev and Stesmans, 2000)."], "quench_ps": 14.7, "partly_crystallised": false, "density_g_cm3": 4.954, "optical_permittivity_zz": 4.232, "gap_ev": {"r2scan": 3.457, "hse06": 4.654, "dielectric_dependent_pbe0": 5.289, "dielectric_dependent_pbe0_with_vibrations": 4.95}, "cations": {"Ta": {"anions_around": 5.417, "median_bond_angstrom": 1.927}, "Ti": {"anions_around": 5.278, "median_bond_angstrom": 1.909}}, "largest_force_left_ev_angstrom": 0.046, "structure_from_learned_potential": {"lattice_angstrom": [[11.108, 0.0, 0.0], [0.0, 11.108, 0.0], [0.0, 0.0, 11.108]], "sites_fractional": [["Ta", 0.0896, 0.8853, 0.7154], ["O", 0.7068, 0.3478, 0.1767], ["Ta", 0.8994, 0.2949, 0.9559], ["O", 0.6929, 0.3802, 0.4146], ["O", 0.757, 0.4198, 0.6602], ["O", 0.7381, 0.3046, 0.9062], ["Ta", 0.7978, 0.8485, 0.2625], ["Ta", 0.6987, 0.7812, 0.5675], ["Ti", 0.1216, 0.1817, 0.7761], ["Ti", 0.1058, 0.7183, 0.2018], ["Ti", 0.5624, 0.3808, 0.1211], ["Ti", 0.5991, 0.0825, 0.6471], ["Ti", 0.1782, 0.191, 0.5213], ["O", 0.5876, 0.0134, 0.0479], ["O", 0.8281, 0.0103, 0.2218], ["O", 0.0457, 0.1487, 0.6129], ["O", 0.2469, 0.7324, 0.123], ["O", 0.4449, 0.1897, 0.2626], ["Ta", 0.9393, 0.1356, 0.1859], ["O", 0.1032, 0.581, 0.5698], ["O", 0.5589, 0.8038, 0.6649], ["O", 0.0605, 0.7313, 0.7703], ["O", 0.7815, 0.5977, 0.9208], ["O", 0.8297, 0.1473, 0.0351], ["O", 0.5837, 0.5136, 0.0348], ["O", 0.4732, 0.7764, 0.1016], ["Ti", 0.4507, 0.0937, 0.1286], ["O", 0.6012, 0.6584, 0.4883], ["O", 0.935, 0.0094, 0.4453], ["Ti", 0.4126, 0.0631, 0.3968], ["O", 0.4736, 0.4239, 0.2594], ["O", 0.3081, 0.1228, 0.0557], ["O", 0.2624, 0.46, 0.7072], ["O", 0.4044, 0.9699, 0.2397], ["O", 0.6345, 0.8717, 0.2498], ["Ti", 0.6678, 0.1545, 0.9554], ["O", 0.4069, 0.602, 0.8903], ["O", 0.1961, 0.2853, 0.8898], ["O", 0.459, 0.0136, 0.6866], ["O", 0.2218, 0.3038, 0.2226], ["Ti", 0.8086, 0.4065, 0.3043], ["O", 0.8101, 0.6991, 0.6635], ["O", 0.4136, 0.6787, 0.3259], ["O", 0.9258, 0.4441, 0.0242], ["Ta", 0.3127, 0.464, 0.8848], ["O", 0.1612, 0.5412, 0.8951], ["O", 0.9316, 0.9548, 0.7011], ["Ta", 0.3438, 0.3402, 0.3278], ["O", 0.0691, 0.049, 0.2431], ["O", 0.5372, 0.2303, 0.0378], ["Ti", 0.8652, 0.5993, 0.0725], ["O", 0.5484, 0.0734, 0.4673], ["O", 0.1239, 0.0284, 0.8191], ["O", 0.2106, 0.06, 0.4252], ["O", 0.487, 0.4414, 0.5547], ["O", 0.7886, 0.7899, 0.4227], ["O", 0.9849, 0.8236, 0.2822], ["Ti", 0.6131, 0.8465, 0.0744], ["O", 0.2974, 0.4822, 0.416], ["O", 0.2567, 0.2184, 0.6685], ["O", 0.7594, 0.1836, 0.5832], ["O", 0.0391, 0.2223, 0.0637], ["Ti", 0.2201, 0.2589, 0.0539], ["O", 0.264, 0.8625, 0.732], ["Ti", 0.1023, 0.5703, 0.7438], ["Ti", 0.8757, 0.0566, 0.5847], ["O", 0.0035, 0.68, 0.0784], ["O", 0.3541, 0.2312, 0.4642], ["Ta", 0.7896, 0.5572, 0.7557], ["O", 0.112, 0.5829, 0.2902], ["O", 0.4353, 0.356, 0.808], ["Ta", 0.0907, 0.9348, 0.3824], ["O", 0.8211, 0.5518, 0.222], ["Ta", 0.4439, 0.5929, 0.4714], ["Ta", 0.3993, 0.8593, 0.6335], ["O", 0.3815, 0.9113, 0.4778], ["O", 0.7786, 0.766, 0.112], ["Ti", 0.5717, 0.6237, 0.9103], ["O", 0.9049, 0.2624, 0.2841], ["O", 0.9575, 0.5037, 0.7604], ["O", 0.6168, 0.5709, 0.7635], ["O", 0.6564, 0.0917, 0.8115], ["O", 0.9729, 0.2511, 0.814], ["O", 0.1308, 0.3248, 0.4457], ["Ti", 0.3626, 0.7942, 0.2232], ["O", 0.6207, 0.7782, 0.9248], ["O", 0.3315, 0.3875, 0.0393], ["O", 0.7228, 0.9559, 0.5903], ["Ti", 0.3878, 0.3444, 0.6592], ["Ti", 0.6692, 0.3259, 0.5656], ["Ta", 0.0916, 0.4927, 0.4316], ["O", 0.3686, 0.6847, 0.5829], ["O", 0.1045, 0.8737, 0.5465], ["O", 0.2062, 0.8306, 0.3156], ["O", 0.9297, 0.4648, 0.4172], ["O", 0.5404, 0.2397, 0.6381]]}, "structure_after_r2scan": {"lattice_angstrom": [[10.99, 0.011, -0.091], [0.011, 11.13, -0.388], [-0.091, -0.388, 11.218]], "sites_fractional": [["Ta", 0.0892, 0.8933, 0.703], ["O", 0.686, 0.348, 0.1881], ["Ta", 0.8906, 0.2856, 0.9521], ["O", 0.694, 0.3745, 0.4257], ["O", 0.7523, 0.4231, 0.6729], ["O", 0.728, 0.2985, 0.9029], ["Ta", 0.8111, 0.8659, 0.2821], ["Ta", 0.7005, 0.7728, 0.5663], ["Ti", 0.117, 0.1921, 0.7659], ["Ti", 0.1158, 0.7061, 0.209], ["Ti", 0.5431, 0.3864, 0.1324], ["Ti", 0.5947, 0.0854, 0.642], ["Ti", 0.1827, 0.1882, 0.5176], ["O", 0.582, 0.0166, 0.0466], ["O", 0.8669, 0.9864, 0.1721], ["O", 0.0446, 0.1456, 0.5948], ["O", 0.2619, 0.7167, 0.1355], ["O", 0.438, 0.1942, 0.2574], ["Ta", 0.9532, 0.1288, 0.1741], ["O", 0.0996, 0.5735, 0.5818], ["O", 0.5535, 0.8097, 0.6519], ["O", 0.0685, 0.7497, 0.7736], ["O", 0.776, 0.5916, 0.9383], ["O", 0.8195, 0.149, 0.0289], ["O", 0.5797, 0.5146, 0.0554], ["O", 0.4981, 0.7728, 0.1271], ["Ti", 0.4441, 0.0931, 0.12], ["O", 0.6128, 0.6393, 0.4904], ["O", 0.9069, 0.9921, 0.4207], ["Ti", 0.4217, 0.0624, 0.3889], ["O", 0.4642, 0.428, 0.2875], ["O", 0.3032, 0.1242, 0.039], ["O", 0.2667, 0.4749, 0.7193], ["O", 0.4015, 0.9748, 0.2231], ["O", 0.6582, 0.9267, 0.2609], ["Ti", 0.6554, 0.1557, 0.9541], ["O", 0.4092, 0.6133, 0.9167], ["O", 0.1921, 0.2964, 0.8853], ["O", 0.4443, 0.0204, 0.6355], ["O", 0.2128, 0.3066, 0.2112], ["Ti", 0.8035, 0.3961, 0.3091], ["O", 0.8026, 0.7018, 0.6765], ["O", 0.4275, 0.6659, 0.3176], ["O", 0.9178, 0.4311, 0.034], ["Ta", 0.3149, 0.4769, 0.8981], ["O", 0.162, 0.557, 0.9052], ["O", 0.9278, 0.964, 0.6889], ["Ta", 0.3295, 0.329, 0.331], ["O", 0.0787, 0.0665, 0.2685], ["O", 0.5277, 0.2333, 0.0373], ["Ti", 0.8593, 0.5897, 0.0919], ["O", 0.5607, 0.0872, 0.4501], ["O", 0.1304, 0.0396, 0.8034], ["O", 0.2293, 0.0392, 0.4479], ["O", 0.4942, 0.4383, 0.5616], ["O", 0.7881, 0.7807, 0.4239], ["O", 0.9947, 0.8199, 0.2775], ["Ti", 0.6256, 0.8575, 0.0949], ["O", 0.2933, 0.4768, 0.4282], ["O", 0.2513, 0.2371, 0.664], ["O", 0.7544, 0.1819, 0.5896], ["O", 0.0412, 0.2074, 0.049], ["Ti", 0.2197, 0.2621, 0.044], ["O", 0.2629, 0.8701, 0.6851], ["Ti", 0.1036, 0.5834, 0.7556], ["Ti", 0.863, 0.0512, 0.5722], ["O", 0.004, 0.6612, 0.0918], ["O", 0.3545, 0.2252, 0.4596], ["Ta", 0.7832, 0.5646, 0.7685], ["O", 0.114, 0.5854, 0.3086], ["O", 0.439, 0.3708, 0.8162], ["Ta", 0.0912, 0.9366, 0.3818], ["O", 0.8224, 0.5386, 0.2355], ["Ta", 0.4555, 0.5719, 0.4483], ["Ta", 0.4008, 0.855, 0.5895], ["O", 0.4168, 0.8876, 0.4277], ["O", 0.7727, 0.7551, 0.1476], ["Ti", 0.5785, 0.6292, 0.9368], ["O", 0.8889, 0.249, 0.2718], ["O", 0.9559, 0.5222, 0.7724], ["O", 0.6096, 0.5832, 0.7822], ["O", 0.6315, 0.0864, 0.8068], ["O", 0.9646, 0.2495, 0.805], ["O", 0.1421, 0.3158, 0.4304], ["Ti", 0.3731, 0.793, 0.2385], ["O", 0.6344, 0.783, 0.9451], ["O", 0.3348, 0.3938, 0.0435], ["O", 0.7164, 0.9551, 0.5834], ["Ti", 0.3902, 0.3589, 0.667], ["Ti", 0.6611, 0.3288, 0.5716], ["Ta", 0.0958, 0.4884, 0.4377], ["O", 0.3743, 0.6795, 0.5506], ["O", 0.081, 0.8682, 0.5328], ["O", 0.2109, 0.8316, 0.3166], ["O", 0.9349, 0.4487, 0.4183], ["O", 0.5355, 0.2425, 0.6432]]}, "run_times": ["r²SCAN and HSE06 on the channel's crystal in our DFT code (8 atoms): 26 s on 16 vCPUs (Intel Xeon).", "melt, quench and vibrations of the glass with PET-MAD, 6 runs (96 atoms): 2,387 to 5,076 s each on 4 vCPUs (AMD EPYC).", "r²SCAN relaxation of the glass in our DFT code, 6 runs (96 atoms): 138 to 1,057 s each on 16 vCPUs (AMD EPYC, Intel Xeon).", "levels of the glass in our DFT code, once with HSE06 and twice with dielectric-dependent PBE0, 6 runs (96 atoms): 223 to 655 s each on 16 vCPUs (AMD EPYC, Intel Xeon).", "melt and quench of the insulator on the channel with PET-MAD, 10 runs (216 atoms): 521 to 1,185 s each on 16 vCPUs (AMD EPYC, Intel Xeon).", "r²SCAN relaxation of the stack in our DFT code, 10 runs (216 atoms): 152 to 399 s each on 16 vCPUs (AMD EPYC, Intel Xeon)."]}